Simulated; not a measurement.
{"formula": "Zn2SnS4", "space_group": "I-42m", "property": "large polarons", "method": {"name": "r²SCAN, by Fröhlich's model and Feynman's solution of it, from the band masses, the Born charges and the vibrations at Γ", "program": "dft", "known_error": "In our tests on six simple semiconductors and halides, the electrons' coupling lay within 20% of the value that follows from measurements in five (listed by Devreese, arXiv:cond-mat/0004497) and was half of it in CuCl (whose measured phonon we took from memory), and holes, edges of d or f bands and compounds of Pb, Bi or Po weren't tested."}, "notes": ["Spin–orbit coupling is left out. Where an edge is made of the levels of Sn, other than s levels, it can change that carrier's mass severalfold, and the other values change with the mass.", "Masses are in electron masses, at the polar phonons' energy from each band edge, and α is the Fröhlich coupling. The model leaves out short-range forces, which can trap a carrier whatever its α.", "The remaining notes are on the crystal's structure and ground state.", "The gap in r²SCAN is typically 20 to 30% too narrow, by our tests."], "structure": {"cell": {"a": 5.428, "c": 10.711}, "sites": [["Zn", "4d", 0, 0.5, 0.25], ["Sn", "2a", 0, 0, 0], ["S", "8i", 0.2385, 0.2385, 0.3752]], "relaxed_in": "r²SCAN", "starting_structure": "a calculated one, made by putting other elements into a structure from the Materials Project or the Crystallography Open Database and relaxing it with the learned potential PET-OMat"}, "values": {"electron_frohlich_coupling": 0.635, "electron_polaron_binding_meV": 23, "electron_polaron_mass_m_e": 0.32, "hole_frohlich_coupling": 1.19, "hole_polaron_binding_meV": 45, "hole_polaron_mass_m_e": 1.2, "mean_longitudinal_polar_phonon_meV": 37}, "ground_state": {"method": "r²SCAN", "program": "dft", "energy_above_hull_meV_per_atom": 42, "magnetic_order": "none"}, "notes_on_the_results": {"notes": ["ε∞ is 5.66 and ε₀ is 8.68, and 1/ε∞ − 1/ε₀, as a mean over directions, is 0.0614. The longitudinal polar modes that screen most lie between 20 and 46 meV.", "Electrons, at Γ: the conductivity mass is 0.29, and α uses ⟨√m⟩² = 0.28. Summed over the polar modes, α is 0.63, and with a mean phonon of 37 meV the length √(ħ/2mω) is 19.3 Å. The polaron is bound by 23.5 meV, and its mass is 0.32.", "Holes, at Γ: the conductivity mass is 0.92, and α uses ⟨√m⟩² = 1.0. Summed over the polar modes, α is 1.19, and with a mean phonon of 37 meV the length √(ħ/2mω) is 10.2 Å. The polaron is bound by 44.5 meV, and its mass is 1.2. By direction and band, the masses run from about 0.29 to 2.7 or more, so one mass stands for them only roughly. The band is no ellipsoid, and by a rough estimate its warping could change the polaron's mass by a tenth to a fifth.", "Each band within 0.12 eV of an edge is calculated out to 0.4 Å⁻¹ from it, and interpolated smoothly between the calculated directions. The conductivity mass is from the carriers' mean squared speed in those bands, by Boltzmann's weights. Their kT is set to two fifths of the phonons' energy, so that a parabolic band's current would be carried at that energy.", "For the coupling and the range of masses, a band is taken as a parabola in each direction, which understates α and the polaron's mass where it flattens further out. Where it doesn't reach the phonons' energy, the parabola is fitted where it comes nearest to that, and is rough. In the coupling, a split-off band counts by its Boltzmann factor at 300 K, or is left out if it's over 0.04 eV away and flat in some direction. A polaron's mass is the conductivity mass times the factor that Feynman's whole solution gives for the ellipsoid that best fits its band."]}, "run_times": {"this_property": ["r²SCAN DFPT Γ-point phonons, permittivity and Born charges with their ground state (7 atoms, 5×5×5 k-mesh, further k-points of its own for the field's response): 26 s on 4 vCPUs (AMD EPYC 9R45).", "r²SCAN single point with band energies (7 atoms, 75 k-points, bands at 49 k-points): 15 s on 4 vCPUs (Intel Xeon).", "r²SCAN single point with band energies (7 atoms, 75 k-points, bands at 169 k-points): 20 s on 4 vCPUs (Intel Xeon).", "Together these used 4.1 vCPU-minutes."]}}